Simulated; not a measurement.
{"formula": "Ta5Rh", "space_group": "Cmmm", "property": "orbital make-up of the electronic states", "method": {"name": "r²SCAN, with Löwdin's projections of the states", "program": "our DFT code", "known_error": "In our tests on 61 crystals, our DFT code and VASP agreed within 0.05 eV on a centre and 1 point on a share nine times in ten, but another choice of orbitals often changes a share by 10 to 60% of itself, and typically moves a centre by 0.1 eV, or by 0.3 for an early metal's d and 0.7 for a metal's p."}, "notes": ["Our DFT code projects the states on free atoms' orbitals, made orthogonal by Löwdin's method, and our own script averages over energy, so counts and shares are approximate.", "A shell's centre is the mean energy of the middle 80% of its filled states, over all its element's atoms, and its marks are the means around their 10% and 90% points. Its count includes its share of the bonds, so a formally empty shell has one too.", "Energies are from the Fermi level, and states are counted down to −12 eV, or −17 for Ta 5d. A shell may have gaps between its marks, so its centre is a mean and needn't be a level. Weight in a distant band can pull a mark far out, and the centre too.", "Densities of states are of both spins, and are converged to about 5%, except beside narrow peaks and in dips. Those at the Fermi level are averaged over about 0.1 eV, so beside a steep edge they take in its tail.", "The rest of the states lies in shells that aren't named, such as most elements' outer s, or in no orbital, as between the atoms. Most metals' empty p shells aren't projected on, so their neighbours' counts and shares take in part of that weight.", "These states are calculated without spin–orbit coupling, which would split Ta 5d."], "caution": "The crystal's structure or ground state is in some doubt; see the notes after the results.", "structure": {"cell": {"a": 3.275, "b": 13.636, "c": 4.614}, "sites": [["Ta", "2a", 0, 0, 0], ["Ta", "4i", 0, 0.3333, 0], ["Ta", "4j", 0, 0.1631, 0.5], ["Rh", "2c", 0.5, 0, 0.5]], "relaxed_in": "r²SCAN", "starting_structure": "a calculated one from the Alexandria database"}, "values": {"filled_shells": {"Ta 5d": {"electrons_per_atom": 4.0, "centre_eV": -2.12, "lower_mark_eV": -4.4, "upper_mark_eV": -0.5}, "Rh 4d": {"electrons_per_atom": 8.2, "centre_eV": -3.47, "lower_mark_eV": -4.8, "upper_mark_eV": -1.6}}, "states_at_the_fermi_level_per_eV_per_atom": 0.65, "mean_states_per_eV_per_atom_in_ranges_from_the_fermi_level": {"−1.5 to 0 eV": 1.08, "−0.3 to 0 eV": 0.78, "0 to 0.3 eV": 0.61, "0 to 1.5 eV": 0.75}, "shares_at_the_fermi_level_percent": {"Ta 5d": 76, "Rh 4d": 8, "the rest": 15}, "states_at_the_fermi_level_per_eV_per_atom_of_its_element": {"Ta 5d": 0.59, "Rh 4d": 0.33}}, "ground_state": {"method": "r²SCAN", "program": "our DFT code", "energy_above_hull_meV_per_atom": 32, "magnetic_order": "none"}, "notes_on_the_results": {"notes": ["Within 1.5 eV of the Fermi level the density of states, per eV and atom and averaged over about 0.1 eV, is highest (1.33) at −0.65 eV. Within 1.5 eV of the Fermi level it is lowest (0.59) at +1.35 eV.", "The remaining notes are on the crystal's structure and ground state.", "The crystal lies 32 meV per atom above another structure of this formula, one from Alexandria in space group C2/m."]}, "run_times": {"this_property": ["Our DFT code, r²SCAN single point with density of states (6 atoms, 968 k-points, 6,174-point k-mesh for the density of states): 30 s on 16 vCPUs (AMD EPYC)."]}}